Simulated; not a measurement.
{"formula": "CoMnP4O12", "space_group": "C2/c", "property": "altermagnetism and spin splitting", "method": {"name": "r²SCAN+U (U = 2.3 eV on Co and 1.7 eV on Mn)", "program": "dft", "known_error": "Its classing of a given order agreed with a second analysis for all 137 antiferromagnets in our tests, so it is as sure as the calculated order and structure."}, "notes": ["The remaining notes are on the crystal's structure and ground state.", "In our tests on oxides, the gap in r²SCAN with a U missed measured ones by 0.5 eV on average, and was about as often too wide as too narrow.", "r²SCAN+U can choose the wrong magnetic order, or give one to a crystal that really has none."], "values": {"is_altermagnet": false, "largest_spin_moment_within_a_sphere_μB": 4.22, "best_other_order_less_best_altermagnet_meV_per_magnetic_atom": -2.0}, "structure": {"cell": {"a": 11.941, "b": 8.427, "c": 10.002, "beta": 118.78}, "sites": [["Co", "4c", 0.25, 0.25, 0], ["Mn", "4e", 0, 0.5498, 0.25], ["P", "8f", 0.0078, 0.2317, 0.4757], ["P", "8f", 0.1948, 0.0057, 0.6971], ["O", "8f", 0.0357, 0.3736, 0.4116], ["O", "8f", 0.0505, 0.2507, 0.9207], ["O", "8f", 0.0794, 0.1131, 0.1605], ["O", "8f", 0.1372, 0.1327, 0.5619], ["O", "8f", 0.2047, 0.4177, 0.8235], ["O", "8f", 0.2331, 0.0795, 0.8463]], "relaxed_in": "r²SCAN+U (U = 2.3 eV on Co and 1.7 eV on Mn)", "starting_structure": "a guess, made by putting other elements into another crystal's structure, and relaxing or resizing it with learned potentials"}, "ground_state": {"method": "r²SCAN+U", "program": "dft", "energy_above_hull_meV_per_atom": 0, "magnetic_order": "antiferromagnetic"}, "notes_on_the_results": {"notes": ["In the calculated order, spins are parallel out to 3.29 Å, and opposed in all of the Mn–Mn pairs at 5.07 Å and in all of the Co–Mn pairs at 5.36 Å. The real crystal's pattern can be another.", "It isn't an altermagnet, since a translation takes one spin's atoms to the other's, which makes the two spins' bands the same at every k-point. Of the orders that were searched, the best altermagnet lies 2 meV per Co or Mn atom higher. That compares the best order of each sort on the structure and k-points of the search's rougher runs, and so leaves out what each gains by relaxing."]}}